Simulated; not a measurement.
{"formula": "RbPuMo2O8", "space_group": "P-3m1", "property": "effective masses", "method": {"name": "r²SCAN without spin–orbit coupling or phonons, as the bare bands' conductivity masses, averaged over each edge's carriers at 300 K", "program": "The DFT code and BoltzTraP2 26.3.1"}, "notes": ["A carrier's mass is the harmonic mean over directions.", "The distance to the next band is the least at one k-point, among the states within 0.1 eV of the edge.", "A density-of-states mass is that of one band with both spins which would hold as many carriers.", "The moments are held in their order, which a real crystal may have lost at 300 K. Another order, even of nearly the same energy, can halve or double a heavy mass.", "Values are capped at 50 mₑ. A heavier mass is only rough, and the interpolation's noise can make it far too light.", "In reality an actinide's 5f bands are much changed by spin–orbit coupling and by correlation, which are left out, so the figures for any edge that is made of them are only a rough guide.", "The remaining notes are on the crystal's structure and ground state.", "A partly filled 5f shell has several states in r²SCAN, and a calculation can end in one that is up to 0.1 eV per atom above the lowest, with another gap and another ranking of the magnetic orders.", "r²SCAN puts the filled 5f levels of plutonium too high and the empty ones too low, so the real gap may be much wider than r²SCAN's, as it was by 1.5 to 2 eV in our tests of three dioxides.", "The ground state's two gaps alone don't show whether spin–orbit coupling has inverted the bands.", "With spin–orbit coupling a gap in r²SCAN is usually too narrow, unless the bands are inverted, so it needn't be nearer the real one than the gap without.", "r²SCAN can choose the wrong magnetic order, or give one to a crystal that really has none."], "caution": "Some of these results are doubtful; see the notes after them.", "structure": {"cell": {"a": 5.98, "c": 7.904}, "sites": [["Rb", "1a", 0, 0, 0], ["Pu", "1b", 0, 0, 0.5], ["Mo", "2d", "1/3", "2/3", 0.2348], ["O", "2d", "1/3", "2/3", 0.017], ["O", "6i", 0.1706, 0.8294, 0.3093]], "relaxed_in": "r²SCAN", "starting_structure": "a calculated one from the Alexandria database"}, "values": {"electron_mass_mₑ": 5.8, "electron_masses_by_direction_mₑ": {"in the ab plane": 3.9, "along c": "over 50"}, "electron_density_of_states_mass_mₑ": 7.6, "effective_density_of_conduction_states_at_300_K_per_cm3": 5.3e+20, "conduction_bottom_at": "A", "distance_to_the_next_conduction_band_of_its_spin_eV": 0.0, "distance_to_the_conduction_bottom_of_the_other_spin_eV": 0.4, "hole_mass_mₑ": "over 50", "hole_masses_by_direction_mₑ": {"in the ab plane": "over 50", "along c": "over 50"}, "hole_density_of_states_mass_mₑ": 26, "effective_density_of_valence_states_at_300_K_per_cm3": 3.4e+21, "valence_top_at": "K", "distance_to_the_next_valence_band_of_its_spin_eV": 0.13, "distance_to_the_valence_top_of_the_other_spin_eV": "over 3"}, "ground_state": {"method": "r²SCAN", "program": "dft", "energy_above_hull_meV_per_atom": 31, "magnetic_order": "ferromagnetic", "kind_of_order_is_decided_in_this_method": false}, "notes_on_the_results": {"notes": ["Spin–orbit coupling, which is left out, takes much of r²SCAN's gap, so the real masses may be far from these, and even several times lighter.", "Electrons, whose edge lies at A: 3.87 mₑ in the ab plane and 950 along c, with a harmonic mean of 5.80. Their density-of-states mass, that of one band with both spins which would hold as many carriers as all their valleys do, is 7.60 mₑ. Two bands of one spin meet at the edge, to within 5 meV. The other spin's edge lies about 0.40 eV higher.", "The valence band comes within 0.02 eV of its top at A too.", "Holes, whose edge lies at K: 1100 mₑ in the ab plane and 9600 along c, with a harmonic mean of 1500. Their band comes within 0.02 eV of that edge at A, where the gap counts as direct. Their density-of-states mass, that of one band with both spins which would hold as many carriers as all their valleys do, is 26.1 mₑ. At the edge's own wavevector, the next band of its spin lies 0.29 eV lower. Among the states within 0.1 eV of the edge, that vertical distance falls to about 0.13 eV. The other spin's edge lies about 3.53 eV lower.", "HSE06 puts the conduction bottom at Γ, so the electrons' masses may differ from these.", "The gap of these bands, 0.78 eV, is well under HSE06's, 2.55, so their edges may be other states than the real ones, or have other shapes.", "The remaining notes are on the crystal's structure and ground state.", "The ground state's moments on plutonium are the spins alone, without the orbital moments that spin–orbit coupling brings. The real moments on plutonium, and their order, may be quite different, or they may vanish.", "The magnetic order is undecided, since the lowest states are too close to rank with confidence."], "on_the_method": {"known_error": "We have no test on magnets or on bands as narrow as its electrons' and holes', whose masses depend strongly on the functional, and whose real carriers often hop as small polarons."}}, "run_times": {"this_property": ["r²SCAN single point with band energies, 6 runs (12 atoms, 288 k-points, spin-polarised): from 22 s (bands at 1 k-point) to 82 s (bands at 320 k-points) on 16 vCPUs (Intel Xeon), summing to 4.6 min.", "BoltzTraP2, band interpolation and Boltzmann transport (12 atoms, 8 bands, 156 irreducible k-points): 5 s on 4 vCPUs (Intel Xeon).", "Together these used 74 vCPU-minutes."]}}